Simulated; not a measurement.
{"what": "The passage of one Pd atom through graphene with a divacancy whose 4 rim atoms are replaced by N and O in turn.", "series": ["Metals through graphene with a divacancy whose 4 rim atoms are replaced by N and O in turn (the metal changes)", "Pd through openings in graphene (the opening changes)"], "method": "Plane-wave PAW DFT in our DFT code, with a smooth cutoff about 540 eV, Gaussian smearing of 0.05 eV, a dipole correction and a search for lower electronic states at each minimum and top. Structures, and every value that names no other method, are from r²SCAN+rVV10 on a shifted 2×2 k-mesh, at its own lattice constant. The values of HSE06+rVV10, rev-vdW-DF2, RPBE are single points at those structures, and not their own minima or saddles. HSE06's rVV10 has our DFT code's own fitted damping. RPBE has no dispersion. Each value under energies includes the change that r²SCAN+rVV10 gave on a shifted 4×4 k-mesh. The periodic cell is neutral, with one guest, and the sheet free-standing, with no substrate, metal film or field. Energies are static, with no zero-point or thermal terms, and with collinear spin and no spin–orbit coupling.", "search": "The learned potential PET-MAD-S 1.6 proposed the structures: it dropped the atom on up to ten spots of each face (or of one, where they're alike) and put it at 16 random places in the sheet, all within 2.5 Å of the defect's middle, and relaxed 10 ways through, of which 1 had its minima relaxed in DFT. The minima and tops given here were then relaxed in r²SCAN+rVV10, with every atom free and the cell fixed, the tops by a climbing elastic band. The atom was also dropped into the widest channel in r²SCAN+rVV10 itself. The path is the lowest over all those hops, which may be joined through copies by symmetry. Hops that looked far lower than the highest weren't climbed. No path was tried on which the atom stays behind in place of one of the sheet's, so a lower route may exist.", "lab_check": "The barriers are unchecked, as we found no measured one for a metal's passage through a known opening. Against related measurements, mostly on supported sheets or bulk crystals, r²SCAN+rVV10 missed two of our marks. Taking a top under the free atom's energy plus 0.3 eV as passable, it gave 4 of 5 reported outcomes (3 of them inferred with DFT's help), but not the only one that was blocked, Au at bilayer silica. For K on graphene it gave a binding 46% (0.46 eV) stronger, and a height just over 7% lower, than those on graphite, against marks of 25% and 7%. It met our marks on 6 bond lengths in graphene's holes (1.2% off on average; 4 are EXAFS fits of N-doped carbon powders) and on adatoms' sites and magnetism (5 of 6 right, but not Co's site).", "known_errors": "The search can miss a lower path or minimum. A second one, with other random starts and twice the effort, moved 5 of 58 random cases' barriers by over 0.1 eV: one down by 0.4 eV (53%), and four up by 8 to 14%. Another learned potential led DFT to a barrier over 0.1 eV lower in 2 of 27 (by 4 to 5%), and to such a deeper minimum in 1 of 28 (by 7% of its binding). Cells about twice as large moved 10 barriers by 0.05 eV on average (1.5% of their mean, but 45% of the smallest), and their binding energies by up to 7%, though the cases that depend most on the k-mesh weren't among them. In 4 cases VASP, on the same structures, differed by up to 0.02 eV in the barrier (at most 8%) and up to 0.13 eV in the binding energy (29% of that one).", "definitions": "A minimum counts if the guest has pulled none of the sheet's atoms from its place and lies within 3.3 Å of the defect's axis, or else only where no other was found. A landing is the lowest such one that an atom dropped from that side relaxed into, which can lie within the sheet, or at which the proposed paths stopped at over 0.5 Å from the middle on that side, if the way from there has the same top. A barrier is the path's top over that landing, so it leaves out the energy to get away again afterwards. The binding energy is the free atom's and the empty sheet's, less that of the deepest minimum that counts, which needn't lie on the path. A height is over the sheet's middle plane, as that lies about the atom. The solid metal is fcc Pd.", "doubts": ["Some of these results are doubtful; see the notes after them."], "empty_sheet": {"cell": "C66O2N2", "unstrained_lattice_constant_A": 2.455, "faces_are_alike": true, "widest_straight_channel_radius_to_the_nuclei_A": 1.89, "buckling_A": 0.01, "cell_moment_muB": {"r²SCAN+rVV10": 0.0, "HSE06+rVV10": 0.0, "rev-vdW-DF2": 0.0, "RPBE": 0.0}, "work_function_of_the_upper_face_eV": 4.34, "about": "This is the lowest form that was found from starts near the plain cut. One whose atoms have hopped to other sites could be lower.", "largest_move_as_the_opening_relaxed_A": 0.11}, "free_atom_moment_muB": {"r²SCAN+rVV10": 0.0, "HSE06+rVV10": 0.0, "rev-vdW-DF2": 0.0, "RPBE": 0.0}, "outcome": "A trap lies on the path, out of which the atom has to climb about 0.4 eV in r²SCAN+rVV10, more than the barrier from above. In r²SCAN+rVV10 the opening holds the atom 0.5 eV more tightly than the perfect sheet does, so getting away costs more than passing.", "energies": {"barrier_from_above_eV": {"r²SCAN+rVV10": 0.13, "HSE06+rVV10": 0.05, "rev-vdW-DF2": 0.23, "RPBE": 0.37}, "binding_energy_eV": {"r²SCAN+rVV10": 2.05, "HSE06+rVV10": 1.54, "rev-vdW-DF2": 1.61, "RPBE": 0.28}, "top_over_the_free_atom_eV": {"r²SCAN+rVV10": -1.58, "HSE06+rVV10": -1.17, "rev-vdW-DF2": -1.17, "RPBE": -0.17}, "top_over_the_deepest_minimum_eV": {"r²SCAN+rVV10": 0.47, "HSE06+rVV10": 0.38, "rev-vdW-DF2": 0.44, "RPBE": 0.11}, "deepest_minimum_over_the_solid_metal_eV": {"r²SCAN+rVV10": 2.39}, "top_over_the_solid_metal_eV": {"r²SCAN+rVV10": 2.86}, "deepest_minimum_over_an_adatom_on_the_perfect_sheet_eV": {"r²SCAN+rVV10": -0.53, "HSE06+rVV10": -0.36, "rev-vdW-DF2": -0.31, "RPBE": 0.38}, "top_over_an_adatom_on_the_perfect_sheet_eV": {"r²SCAN+rVV10": -0.06, "HSE06+rVV10": 0.02, "rev-vdW-DF2": 0.13, "RPBE": 0.49}}, "agreement": {"barrier_from_above": "The 4 functionals span 0.32 eV (246% of r²SCAN+rVV10's value), and agree on the sign.", "binding_energy": "The 4 functionals span 1.77 eV (86% of r²SCAN+rVV10's value), and agree on the sign.", "top_over_the_free_atom": "The 4 functionals span 1.41 eV (89% of r²SCAN+rVV10's value), and agree on the sign."}, "landing_from_above": {"height_A": 1.43, "nearest_neighbours_A": {"N": [2.16, 2.4]}, "guest_hirshfeld_moment_muB": 0.53, "guest_bader_charge_e": 0.45, "largest_move_of_a_sheet_atom_A": 0.14, "cell_moment_muB": {"r²SCAN+rVV10": 0.58, "HSE06+rVV10": 1.0, "rev-vdW-DF2": 0.26, "RPBE": 0.34}, "about_the_moments": "On the finer k-mesh r²SCAN+rVV10 gives the cell 0.25 μB, so these moments, and the splitting of any levels, come partly from the coarser one.", "work_function_of_the_upper_face_eV": 3.83}, "deepest_minimum": {"height_A": 0.0, "nearest_neighbours_A": {"N": [1.95, 1.95], "O": [1.99, 1.99]}, "guest_hirshfeld_moment_muB": 0.0, "guest_bader_charge_e": 0.87, "largest_move_of_a_sheet_atom_A": 0.34, "cell_moment_muB": {"r²SCAN+rVV10": 0.0, "HSE06+rVV10": 0.0, "rev-vdW-DF2": 0.0, "RPBE": 0.0}, "work_function_of_the_upper_face_eV": 3.77}, "top_of_the_path": {"height_A": 1.15, "nearest_neighbours_A": {"N": [2.05, 2.25]}, "guest_hirshfeld_moment_muB": 0.73, "guest_bader_charge_e": 0.58, "largest_move_of_a_sheet_atom_A": 0.32, "cell_moment_muB": {"r²SCAN+rVV10": 1.0, "HSE06+rVV10": 1.0, "rev-vdW-DF2": 0.6, "RPBE": 0.75}, "about_the_moments": "On the finer k-mesh r²SCAN+rVV10 gives the cell 0.65 μB, so these moments, and the splitting of any levels, come partly from the coarser one.", "work_function_of_the_upper_face_eV": 3.81, "energy_of_bending_the_sheet_alone_eV": 0.34}, "path": {"about": "From above to below, in r²SCAN+rVV10, without the finer mesh. Energies count from the landing from above, and the images' include the smearing's entropy.", "steps": [{"minimum_eV": 0.0, "height_A": 1.43, "nearest_neighbours_A": {"N": [2.16, 2.4]}}, {"hop": "climbed", "top_eV": 0.06, "images_height_A": [1.43, 1.15, 0.53, 0.08, 0.0], "images_eV": [0.0, 0.06, -0.18, -0.36, -0.39], "images_cell_moment_muB": [0.6, 1.0, 1.0, 0.0, 0.0]}, {"minimum_eV": -0.39, "height_A": 0.0, "nearest_neighbours_A": {"N": [1.95, 1.95], "O": [1.99, 1.99]}}, {"hop": "a copy of another by symmetry", "top_eV": 0.06, "images_height_A": [-0.0, -0.08, -0.53, -1.15, -1.43], "images_eV": [-0.39, -0.36, -0.18, 0.06, 0.0], "images_cell_moment_muB": [0.0, 0.0, 1.0, 1.0, 0.6]}, {"minimum_eV": 0.0, "height_A": -1.43, "nearest_neighbours_A": {"N": [2.16, 2.4]}}], "crosses_this_far_from_the_axis_A": 0.0}, "structures": {"about": "Cartesian positions in Å, from r²SCAN+rVV10, of the guest and of 24 of the sheet's atoms about its way.", "cell": [[14.728, 0.0, 0.0], [-7.364, 12.755, 0.0], [0.0, 0.0, 14.0]], "empty": ["C -1.78 2.49 0.00", "O -0.57 1.84 0.00", "C -1.82 3.90 0.00", "C 1.82 -3.90 0.00", "O 0.57 -1.84 0.00", "C 1.78 -2.49 0.00", "N 1.84 0.41 0.00", "C 2.99 -0.27 0.00", "C 0.62 2.51 0.00", "C 1.84 1.75 0.00", "C -0.61 4.62 0.00", "C 0.63 3.90 0.00", "C 2.97 -1.73 0.00", "C 4.28 0.38 0.00", "C 3.06 2.50 0.00", "C -4.28 -0.38 0.00", "C -4.29 -1.79 0.00", "C -3.06 -2.50 0.00", "C -2.99 0.27 0.00", "N -1.84 -0.41 0.00", "C -2.97 1.73 0.00", "C -0.63 -3.90 0.00", "C -1.84 -1.75 0.00", "C -0.62 -2.51 0.00"], "landing_from_above": ["Pd -0.15 0.02 1.43", "C -1.79 2.51 -0.04", "O -0.58 1.87 -0.12", "C -1.82 3.91 -0.03", "C 1.82 -3.91 -0.02", "O 0.58 -1.87 -0.09", "C 1.79 -2.51 -0.02", "N 1.82 0.42 0.11", "C 2.98 -0.28 0.08", "C 0.63 2.53 -0.06", "C 1.83 1.77 0.02", "C -0.60 4.64 -0.06", "C 0.63 3.92 -0.06", "C 2.97 -1.73 0.04", "C 4.26 0.37 0.05", "C 3.06 2.50 0.00", "C -4.26 -0.37 0.06", "C -4.29 -1.79 0.04", "C -3.06 -2.50 0.01", "C -2.98 0.28 0.09", "N -1.82 -0.42 0.14", "C -2.97 1.73 0.04", "C -0.63 -3.93 -0.05", "C -1.83 -1.78 0.03", "C -0.62 -2.54 -0.04"], "deepest_minimum": ["Pd 0.00 0.00 0.00", "C -1.80 2.51 -0.13", "O -0.54 1.89 -0.33", "C -1.81 3.90 -0.10", "C 1.81 -3.90 0.10", "O 0.54 -1.89 0.34", "C 1.81 -2.51 0.13", "N 1.89 0.48 0.01", "C 3.02 -0.28 0.01", "C 0.69 2.58 -0.17", "C 1.88 1.84 -0.09", "C -0.60 4.65 -0.13", "C 0.64 3.96 -0.14", "C 2.98 -1.72 0.06", "C 4.28 0.38 -0.03", "C 3.10 2.53 -0.08", "C -4.28 -0.38 0.03", "C -4.31 -1.80 0.05", "C -3.10 -2.53 0.08", "C -3.02 0.28 0.00", "N -1.89 -0.48 -0.01", "C -2.98 1.72 -0.06", "C -0.64 -3.96 0.14", "C -1.88 -1.84 0.10", "C -0.69 -2.58 0.17"], "top_of_the_path": ["Pd -0.11 0.05 1.22", "C -1.80 2.51 0.01", "O -0.58 1.87 -0.08", "C -1.82 3.91 -0.02", "C 1.82 -3.91 0.02", "O 0.57 -1.87 0.03", "C 1.80 -2.51 0.06", "N 1.86 0.43 0.19", "C 3.00 -0.28 0.11", "C 0.64 2.54 -0.06", "C 1.85 1.79 0.02", "C -0.60 4.64 -0.07", "C 0.63 3.93 -0.09", "C 2.98 -1.73 0.09", "C 4.27 0.38 0.03", "C 3.07 2.51 -0.04", "C -4.27 -0.37 0.07", "C -4.30 -1.79 0.03", "C -3.07 -2.51 0.01", "C -3.01 0.28 0.17", "N -1.87 -0.45 0.31", "C -2.98 1.73 0.10", "C -0.63 -3.93 -0.03", "C -1.85 -1.80 0.11", "C -0.64 -2.54 0.03"]}, "notes_on_the_results": {"doubts": ["The finer k-mesh moved r²SCAN+rVV10's barrier from 0.05 to 0.13 eV, so it probably depends on the cell's size too."]}, "run_times": ["relaxation with r²SCAN+rVV10 in our DFT code (2 atoms): 4 s on 8 vCPUs (AMD EPYC).", "starting structures, relaxed by the learned potential PET-MAD-S 1.6 (70 atoms): 54 s on 4 vCPUs (AMD EPYC).", "r²SCAN+rVV10 relaxations in our DFT code, with searches for lower electronic states, 9 runs (70 to 71 atoms): 152 to 425 s each on 16 vCPUs (AMD EPYC, Intel Xeon).", "a search for resting places and paths, by the learned potential PET-MAD-S 1.6 (71 atoms): 593 s on 8 vCPUs (Intel Xeon).", "r²SCAN+rVV10 climbing elastic band in our DFT code, with a search for lower electronic states at its top (71 atoms): 673 s on 16 vCPUs (AMD EPYC).", "single points in our DFT code, with searches for lower electronic states, by r²SCAN+rVV10, rev-vdW-DF2, RPBE, 5 runs (1 to 71 atoms): 104 to 640 s each on 16 vCPUs (AMD EPYC, Intel Xeon).", "HSE06+rVV10 single point in our DFT code, started from r²SCAN+rVV10's, with searches for lower electronic states, 5 runs (1 to 71 atoms): 20 to 43 s each on one H200.", "single points in our DFT code, with searches for lower electronic states, by r²SCAN+rVV10 (70 atoms): 82 s on 16 vCPUs (AMD EPYC).", "r²SCAN+rVV10 relaxation of the solid metal in our DFT code (1 atoms): 8 s on 8 vCPUs (AMD EPYC)."]}